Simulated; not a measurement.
{"formula": "FeSi64", "space_group": "P-43m", "property": "electric field gradients and quadrupole couplings", "method": {"name": "r²SCAN", "program": "dft", "known_error": "In our tests on 74 crystals, none a known magnet or with a U, 83 quadrupole couplings lay typically 10% from the measured ones, but small ones can be far off, and in four salts with nearly degenerate d orbitals Fe's Mössbauer splittings were mostly 1.6 to 3 times too large."}, "notes": ["The gradients are for atoms at rest. Vzz is the tensor's principal value of largest size. A site's number counts its element's sites in the structure's order.", "The gradients are those of the magnetic state, whose order, uneven filling of the orbitals or slight distortion can give a site a gradient or an asymmetry that the structure's symmetry forbids. Where it makes a site's atoms differ, the largest is given.", "The remaining notes are on the crystal's structure and ground state.", "r²SCAN puts the magnetic metals Cr, Fe and Co too low in energy beside many of their compounds, so one that has been made can seem unstable, most of all where that element is among its competing phases.", "In an intermetallic compound, boride, carbide or silicide of a transition metal, the gap in r²SCAN can be too wide as well as too narrow.", "r²SCAN can choose the wrong magnetic order, or give one to a crystal that really has none."], "caution": "Some of these results are doubtful; see the notes after them.", "structure": {"cell": {"a": 10.889}, "sites": [["Fe", "1a", 0, 0, 0], ["Si", "4e", 0.1267, 0.1267, 0.1267], ["Si", "4e", 0.2511, 0.2511, 0.2511], ["Si", "4e", 0.6249, 0.6249, 0.6249], ["Si", "4e", 0.7498, 0.7498, 0.7498], ["Si", "6f", 0.2505, 0, 0], ["Si", "6g", 0.25, 0.5, 0.5], ["Si", "12h", 0.2496, 0.5, 0], ["Si", "12i", 0.1252, 0.1252, 0.6255], ["Si", "12i", 0.3752, 0.3752, 0.1245]], "relaxed_in": "r²SCAN", "starting_structure": "a calculated one from the Open Quantum Materials Database"}, "values": {"sites": {"Fe": {"Vzz_1e21_V_per_m2": 0.011, "asymmetry": 0.0}, "Si1": {"Vzz_1e21_V_per_m2": -2.11, "asymmetry": 0.0, "Vzz_axis": "along ⟨111⟩ (along its bonds to Fe and Si)"}, "Si2": {"Vzz_1e21_V_per_m2": 0.98, "asymmetry": 0.0, "Vzz_axis": "along ⟨111⟩ (towards a neighbouring Si)"}, "Si3": {"Vzz_1e21_V_per_m2": 0.0}, "Si4": {"Vzz_1e21_V_per_m2": 0.0}, "Si5": {"Vzz_1e21_V_per_m2": 1.23, "asymmetry": 0.85, "Vzz_axis": "along ⟨100⟩"}, "Si6": {"Vzz_1e21_V_per_m2": 0.053, "asymmetry": 0.18, "Vzz_axis": "along ⟨110⟩"}, "Si7": {"Vzz_1e21_V_per_m2": -0.107, "asymmetry": 0.42, "Vzz_axis": "at 37° to its shortest bond (to Si)"}, "Si8": {"Vzz_1e21_V_per_m2": 0.196, "asymmetry": 0.9, "Vzz_axis": "towards a neighbouring Si"}, "Si9": {"Vzz_1e21_V_per_m2": 0.153, "asymmetry": 0.26, "Vzz_axis": "at 21° to its shortest bond (to Si)"}}}, "ground_state": {"method": "r²SCAN", "program": "dft", "energy_above_hull_meV_per_atom": 37, "magnetic_order": "antiferromagnetic"}, "notes_on_the_results": {"notes": ["By Löwdin's projections, Si1's p orbital along the axis of Vzz holds 1.01 electrons, and the two across it 0.92 each on average; Si2's p orbital along the axis of Vzz holds 0.90 electrons, and the two across it 0.94 each on average; Si5's p orbital along the axis of Vzz holds 0.93 electrons, and the two across it 0.97 each on average. These counts move charge from anions to cations, so they compare only between sites with like neighbours, and to about 0.03 electron. In our tests an imbalance of under 0.2 electron followed the gradient poorly.", "At Si3 and Si4, Vzz is under 0.005 in size, and is counted as zero.", "Where the asymmetry is near 1, Vzz's sign and axis say little."]}, "run_times": {"this_property": ["r²SCAN single point with electric field gradients (130 atoms, 16 k-points, spin-polarised): 2.3 min on 16 vCPUs (AMD EPYC).", "r²SCAN single point (130 atoms, 16 k-points, spin-polarised): 4.1 min on 16 vCPUs (AMD EPYC).", "Together these used 1.7 vCPU-hours."]}}